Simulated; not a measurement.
{"formula": "CaSiO3", "space_group": "P-1", "property": "point defect", "of": {"defect": "Li on Ca's site", "site": ["Ca", "2i", 0.4098, 0.768, 0.3525]}, "method": {"name": "HSE06 supercell at one k-point, with the atoms relaxed from where r²SCAN left them after a search in PBEsol, and corrected for its size, with r²SCAN's changes of energy in a larger supercell of 180 atoms", "program": "VASP 6.6.1, with our DFT code for the band gap and the permittivities, and pydefect 0.10.1 for the correction", "known_error": "Only two deep acceptors' levels were checked, which were 0.06 and 0.13 eV deeper than measured; it binds localised holes less deeply than our study in r²SCAN, by up to 2 eV in the widest gaps; those tests had no larger supercell and no relaxation in the hybrid."}, "notes": ["This Li has no valence electron left to give once the defect's charge is −1, so at +1 the further holes are on the host's atoms, some of which may have formed a new bond. Only the nearest neighbours are listed, so longer bonds may be left out. An element's sites are numbered in the order in which the structure lists them.", "The remaining notes are on the crystal's structure and ground state.", "A real form can lie above another if it is made at high pressure or temperature. DFT can also misrank two forms, as r²SCAN puts rutile above anatase, and hcp Co above bcc.", "The gap in r²SCAN is typically 20 to 30% too narrow, by our tests."], "caution": "Some of these results are doubtful; see the notes after them.", "values": {"host_band_gap_eV": 6.6, "stable_charges": [1, -1], "further_charges_may_be_stable": true, "transition_levels": [{"charges": "+1/-1", "above_valence_band_eV": 1.0, "below_conduction_band_eV": 5.61}]}, "structure": {"cell": {"a": 6.654, "b": 6.696, "c": 9.274, "alpha": 69.76, "beta": 83.46, "gamma": 75.98}, "sites": [["Ca", "2i", 0.074, 0.4217, 0.3353], ["Ca", "2i", 0.2378, 0.2553, 0.0006], ["Ca", "2i", 0.4098, 0.768, 0.3525], ["Si", "2i", 0.0432, 0.0218, 0.6986], ["Si", "2i", 0.2704, 0.7737, 0.9844], ["Si", "2i", 0.3929, 0.6609, 0.7063], ["O", "2i", 0.0428, 0.7306, 0.4037], ["O", "2i", 0.1282, 0.6002, 0.0602], ["O", "2i", 0.1367, 0.0044, 0.8627], ["O", "2i", 0.1394, 0.1107, 0.2641], ["O", "2i", 0.2454, 0.9011, 0.6133], ["O", "2i", 0.2677, 0.471, 0.7432], ["O", "2i", 0.3858, 0.8434, 0.0947], ["O", "2i", 0.4124, 0.3836, 0.4058], ["O", "2i", 0.4537, 0.6899, 0.8648]], "relaxed_in": "r²SCAN", "starting_structure": "a measured one from the Crystallography Open Database"}, "ground_state": {"method": "r²SCAN", "program": "our DFT code", "energy_above_hull_meV_per_atom": 14, "magnetic_order": "none"}, "notes_on_the_results": {"notes": ["Charges from +1 to −1 were calculated, in a supercell of 90 atoms whose images lie 10.5 Å apart. There, at one mean-value k-point, away from Γ, VASP relaxed 128 defect structures with PBEsol, and then, with r²SCAN, the best at each charge that the defect held. A relaxation stops, often at its first step in the second functional, once it is predicted to gain under 4 meV more in the first or 8 meV in the second, and that gain is counted. One that runs out of steps may have up to 50 meV left. The size correction (after Kumagai and Oba) uses a static permittivity of 7.9 to 9.8 by axis. Each of three sites of Ca had its own search through the charges. The numbers here are for the site Ca3, on which the defect costs least in r²SCAN, to within 0.05 eV, at a charge of 0.", "VASP then relaxed the perfect cell and four of the defect's structures in HSE06, on the same lattice. The perfect cell's atoms moved by up to 0.02 Å, which gained 0.03 eV, and the defect's structures were given the same moves beforehand. The valence-band top is the perfect cell's highest level, moved by r²SCAN's step from its k-point to the true top. The gap of 6.60 eV is HSE06's by our DFT code on r²SCAN's structure, plus the 0.01 eV by which relaxing widened it at the cell's k-point.", "With r²SCAN, VASP also relaxed the states that are stable or nearly so in a larger supercell, of 180 atoms whose images lie 13.3 Å apart, and corrected them likewise. That changed their energies by +0.05 eV at +1, 0.00 eV at 0 and 0.00 eV at −1. HSE06 wasn't run in that cell, and its energies at those charges are given the same changes.", "As the Fermi level rises through the gap, the defect's charge goes from +1 to −1. (+1/−1) lies 1.00 eV above the valence-band top and 5.61 eV below the conduction-band bottom. It takes more than one electron at once (negative U), and there the charge 0 lies 0.31 eV higher.", "Counting from the valence-band top, the study from r²SCAN's energies, in HSE06's gap of 6.59 eV on r²SCAN's structure, has (+1/0) unsettled at 0.10 eV; (0/−1) at 1.61 eV. That study's energy at a charge of 0 isn't plain r²SCAN's, whose self-interaction tends to spread a carrier. The trapped hole's energy is taken from its orbital, as calculated in the same structure without that carrier.", "At a charge of −1, it has 4 O at 1.96 to 2.77 Å, where Ca had 6 O at 2.28 to 2.62 Å (of which 2 O are now 2.72 to 2.89 Å away), and lies 0.6 Å off the site. At a charge of +1, it has 4 O at 1.96 to 2.35 Å, where Ca had 6 O at 2.28 to 2.62 Å (of which 2 O are now 2.84 to 3.38 Å away), and lies 0.8 Å off the site, and 2 O atoms have moved 0.9 to 1.1 Å off their sites.", "At a charge of 0 the run of a structure that isn't among the stable ones in r²SCAN didn't finish soundly, and is left out.", "The defect's own relaxation in HSE06 gained 0.05 eV at +1, 0.01 eV at 0 and 0.01 eV at −1. With self-interaction taken out, the study in r²SCAN traps a hole 1.61 eV from the valence-band top, at a charge of 0. Methods can differ by half an eV or more on such a carrier, even on one structure.", "The following capture's numbers are only for information, and aren't settled, since one of its two states isn't counted as stable. At a charge of 0 the defect can capture an electron from the conduction-band bottom, which frees 5.92 eV. The atoms then move, by 2.1 amu^½ Å in mass-weighted distance, and give 1.33 eV to phonons, so the emission peaks at 4.59 eV. Of that relaxation, 0.39 eV is the correction for the cell's size, mostly for the ions' polarisation beyond it. The motion and its forces are only those within the cell. By the forces that set off that motion, the phonons' mean energy is 76 meV, and so the Huang–Rhys factor is 18. That makes the band 0.75 eV wide at half its height in the cold, and 0.79 eV at 300 K. The two states' parabolas cross 4.0 eV up, which is the classical barrier to capture without light. Any error in HSE06's gap passes into these energies. This capture is at the level (0/−1), 0.68 eV above the valence-band top and 5.92 eV below the conduction-band bottom. That isn't among the levels above, since the state at a charge of 0 misses being stable by 0.31 eV where it comes nearest. In that state, with one unpaired electron and 71% of the atoms' spin on one O, it has 4 O at 1.97 to 2.45 Å, where Ca had 6 O at 2.28 to 2.62 Å (of which 2 O are now 2.99 Å away), and lies 0.6 Å off the site.", "The levels on the other sites are only for information, and are from r²SCAN's energies in the first supercell, counted from HSE06's valence-band top. On Ca2 it costs 0.47 eV more in mid-gap, and has (+1/0) unsettled at 0.06 eV; (0/−1) at 1.76 eV. On Ca1 it costs 0.50 eV more in mid-gap, and has (+1/0) at 1.01 eV; (0/−1) at 1.06 eV.", "HSE06 often makes so wide a gap too narrow, by a few tenths of an eV or, in the widest, by over 2 eV, so levels may lie further from one edge or both than is given, and one just inside the true gap may be missed.", "The remaining notes are on the crystal's structure and ground state.", "The crystal lies 14 meV per atom above another structure of this formula, a measured one (COD 9005777) in space group P-1 too but with its atoms arranged differently."]}, "run_times": {"this_property": ["Our DFT code, r²SCAN single point (30 atoms, 32 k-points): 10 s on 16 vCPUs (AMD EPYC).", "Our DFT code, HSE06 single point with band energies (30 atoms, 18 k-points, bands at 6 k-points): 2.8 min on 16 vCPUs (AMD EPYC).", "Our DFT code, r²SCAN single point with band energies (30 atoms, 60 k-points, bands at 4 k-points): 13 s on 16 vCPUs (AMD EPYC).", "Our DFT code, r²SCAN DFPT Γ-point phonons, permittivity and Born charges with their ground state (30 atoms, 32 k-points, further k-points of its own for the field's response): 1.9 min on 16 vCPUs (AMD EPYC).", "pydefect, finite-size charge corrections, 158 runs: 2 to 4 s each on 4 vCPUs, summing to 6.5 min.", "Its runs, timed or not, include those on the perfect crystal, and the semilocal search for the defect's structures."]}}